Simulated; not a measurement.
{"formula": "K2MnRh2S6", "space_group": "C2/m", "property": "orbital make-up of the electronic states", "method": {"name": "r²SCAN, with Löwdin's projections of the states", "program": "our DFT code", "known_error": "In our tests on 61 crystals, our DFT code and VASP agreed within 0.05 eV on a centre and 1 point on a share nine times in ten, but another choice of orbitals often changes a share by 10 to 60% of itself, and typically moves a centre by 0.1 eV, or by 0.3 for an early metal's d and 0.7 for a metal's p."}, "notes": ["Our DFT code projects the states on free atoms' orbitals, made orthogonal by Löwdin's method, and our own script averages over energy, so counts and shares are approximate.", "A shell's centre is the mean energy of the middle 80% of its filled states, over all its element's atoms, and its marks are the means around their 10% and 90% points. Its count includes its share of the bonds, so a formally empty shell has one too.", "Energies are from the valence-band top, and states are counted down to −12 eV, or −17 for K 3p and S 3p. A shell may have gaps between its marks, so its centre is a mean and needn't be a level. Weight in a distant band can pull a mark far out, and the centre too.", "The shares of the highest filled and the lowest empty state are means over any states that are degenerate with them. Those within 0.3 eV can differ, since a flatter band nearby can outweigh that state.", "The rest of the states lies in shells that aren't named, such as most elements' outer s, or in no orbital, as between the atoms. Most metals' empty p shells aren't projected on, so their neighbours' counts and shares take in part of that weight.", "The remaining notes are on the crystal's structure and ground state.", "r²SCAN can choose the wrong magnetic order, or give one to a crystal that really has none."], "caution": "The crystal's structure or ground state is in some doubt; see the notes after the results.", "structure": {"cell": {"a": 6.143, "b": 10.659, "c": 7.497, "beta": 106.16}, "sites": [["K", "4g", 0, 0.1679, 0], ["Mn", "2c", 0, 0, 0.5], ["Rh", "4h", 0, 0.3326, 0.5], ["S", "4i", 0.2748, 0, 0.33], ["S", "8j", 0.2237, 0.1647, 0.6695]], "relaxed_in": "r²SCAN", "starting_structure": "a calculated one from the Alexandria database"}, "values": {"filled_shells": {"K 3p": {"electrons_per_atom": 6.0, "centre_eV": -14.08, "lower_mark_eV": -14.3, "upper_mark_eV": -13.6}, "Mn 3d": {"electrons_per_atom": 5.2, "centre_eV": -3.3, "lower_mark_eV": -4.8, "upper_mark_eV": -1.6}, "Rh 4d": {"electrons_per_atom": 7.8, "centre_eV": -2.25, "lower_mark_eV": -4.8, "upper_mark_eV": -0.3}, "S 3p": {"electrons_per_atom": 4.7, "centre_eV": -2.99, "lower_mark_eV": -5.0, "upper_mark_eV": -0.6}}, "shares_within_0.3_eV_of_the_valence_band_top_percent": {"S 3p": 53, "Rh 4d": 43, "Mn 3d": 1, "the rest": 3}, "shares_within_0.3_eV_of_the_conduction_band_bottom_percent": {"S 3p": 54, "Mn 3d": 30, "Rh 4d": 8, "the rest": 8}, "shares_of_the_highest_filled_state_percent": {"S 3p": 57, "Rh 4d": 41, "the rest": 2}, "shares_of_the_lowest_empty_state_percent": {"S 3p": 48, "Mn 3d": 29, "Rh 4d": 11, "the rest": 12}}, "ground_state": {"method": "r²SCAN", "program": "our DFT code", "energy_above_hull_meV_per_atom": 0, "magnetic_order": "antiferromagnetic"}, "notes_on_the_results": {"notes": ["The highest energy at which K 3p holds most of the states is −13.75 eV, with no empty range between that and the next filled states.", "The remaining notes are on the crystal's structure and ground state.", "Without a U, the gap in r²SCAN of a compound with moments on an open d shell can be several times too narrow."]}, "run_times": {"this_property": ["Our DFT code, r²SCAN single point with density of states (22 atoms, 48 k-points, 432-point k-mesh for the density of states, spin-polarised): 2.0 min on 16 vCPUs (AMD EPYC)."]}}